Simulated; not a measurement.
{"material": "amorphous SiO₂/largely crystalline HfO₂ with an oxide layer of 75% Ti and 25% C", "family": "dipole layers between amorphous silica and largely crystalline hafnia", "design": {"dopant": "Ti", "codopant": "C", "share": 25}, "added_cations_1e14_per_cm2": {"C": 1.81, "Ti": 5.44}, "method": "Learned potentials made this structure. NEP89 quenched the two films, and PET-MAD relaxed them, and then, with every mass set to 25 u, melted the middle of the stack at 5000 K, held it at 3200 K for 4.5 ps, cooled it to 1400 K in 9 ps and then to 100 K, and relaxed it. r²SCAN at 500 eV (PAW, Γ point, dipole correction) then relaxed it for up to 12 steps, towards 0.12 eV/Å. Atoms tagged 0 stayed where the potentials put them, and those tagged 2 moved as one body. The undoped stacks' and crystalline oxides' values were calculated beforehand in the DFT code, with the same PAW files. A threshold shift is the vacuum step of a blank, which is the same stack with a layer of HfO₂, less this stack's. In trials with C alone, no chain of bonds joined the silica to the hafnia in 12 of 16 cells. The shift of such a cell is that of two separate faces with the oxide between them, and not of a bonded gate stack. About half of the carbon was free CO₂.", "check_against_measurements": "This method missed its check: for six elements, differences between mean shifts were 0.32 V off, where 0.25 was allowed and predicting no change gives 0.44. That supports a large change's direction, and not its size. The other quantities are unchecked. No measured shift was compared for C. Measured with Ti alone, in other stacks: about +0.25 V for 1 nm of its oxide (Maeng et al., Applied Physics Letters 96, 082905, 2010).", "limits": "There is no silicon channel, gate metal or fixed charge, and the layer was put at the interface by hand. The potentials have no explicit long-range electrostatics. PET-MAD's energies favour large dipoles more than r²SCAN's do, so it probably exaggerates differences between layers. The slab's free faces can set its gap. The melt's height is fixed by an assumed volume for each oxide, which the added thickness mostly repeats.", "note": "This is one small glass. Its step scatters from glass to glass by 0.6 to 1.2 V, depending on the layer, so only the mean of many is a prediction. A state's shares are as the DFT code divides it among the atoms, and another division would give other shares.", "zero_of_the_shifts": "The blank only adds HfO₂ to HfO₂, which should shift nothing, yet its vacuum step lies 0.26 ± 0.05 V from that of the stack with no layer, for an unknown cause. So the zero of these shifts is unsure by about that much, and those from the blank were mostly more negative than the measured ones. This layer's mean shift is negative from the blank and positive from the stack with no layer, so the calculation doesn't show which way it moves a threshold.", "threshold_shift_of_all_cells_V": {"mean": -0.143, "standard_error": 0.059, "cells": 124, "mean_from_the_stack_with_no_layer": 0.131}, "r2SCAN": {"vacuum_step_hafnia_less_silica_eV": -2.365, "slab_gap_eV": 3.238, "highest_filled_state_shares": {"Si": 0.01, "O": 0.94, "Hf": 0.0, "Ti": 0.02, "C": 0.03}, "lowest_empty_state_shares": {"Si": 0.0, "O": 0.2, "Hf": 0.03, "Ti": 0.76, "C": 0.0}, "threshold_shift_V": 0.839, "largest_force_left_eV_per_angstrom": 0.081, "dopants": {"C": {"effective_coordination_number": 2.42, "oxygen_bond_angstrom": 1.217, "share_of_its_oxygens_on_Si": 0.2, "share_of_its_oxygens_on_Hf": 0.0}, "Ti": {"effective_coordination_number": 4.16, "oxygen_bond_angstrom": 1.844, "share_of_its_oxygens_on_Si": 0.5, "share_of_its_oxygens_on_Hf": 0.41}}, "Si_O_Si_bridges": 40, "oxygens_on_one_Si": 16, "O_O_bonds": 0}, "structure_from_the_learned_potentials": {"cell_angstrom": [10.5, 10.5, 30.0], "elements": "Si Si O O Si O Si O Si Si O O O O O O Si O O Si O O Si O O O O O Si O O O O Si O O Si Si O O Si O Si Si O O Si Si O O O O O O Si O O O O O O O Si O O Si O Si Si O O Si O O O Hf Hf O Hf Hf O Hf Hf O O O O O O Hf O O O O O O O O O Hf Hf O O O Hf Hf O O O Hf O O O O Hf O Hf O O Hf Hf O Hf Hf Hf Hf O O O O O Hf O Hf O O O O O Hf O O O Hf O O Ti Ti Ti Ti O O O O O C O C O O Ti O O O Ti O O O", "tags": "101011110001111000100001101100000001100111100011101010011100011000010001112212221112122122111221222121121112122221211122121121211122221121211122111111111111111111111111", "positions_angstrom": [[10.355, 1.998, 12.695], [3.743, 7.962, 6.537], [3.574, 8.078, 11.122], [6.683, 7.696, 8.432], [9.152, 9.709, 12.548], [1.177, 7.77, 9.88], [6.232, 9.805, 12.566], [2.704, 5.613, 9.569], [7.82, 4.75, 7.59], [2.595, 2.684, 7.866], [5.491, 1.182, 6.703], [2.87, 0.822, 14.504], [7.304, 5.573, 12.772], [6.432, 8.219, 12.895], [5.623, 10.002, 11.052], [7.615, 5.301, 9.108], [2.109, 6.927, 8.846], [10.08, 1.79, 8.702], [6.12, 6.752, 10.822], [6.416, 6.373, 9.316], [4.412, 10.348, 8.665], [3.906, 3.559, 8.185], [4.159, 0.345, 7.129], [5.461, 10.462, 13.854], [7.712, 10.432, 12.381], [9.396, 4.462, 7.426], [3.734, 2.579, 19.69], [4.227, 1.562, 10.807], [6.806, 7.455, 6.82], [1.114, 6.364, 7.714], [6.284, 1.548, 9.2], [2.072, 2.208, 9.302], [2.573, 7.153, 5.684], [4.028, 4.717, 9.306], [5.128, 5.672, 8.653], [0.381, 2.099, 11.17], [10.439, 8.823, 9.778], [6.64, 1.864, 7.634], [7.368, 5.939, 6.564], [3.487, 2.906, 12.939], [4.509, 7.671, 17.304], [0.994, 2.539, 13.711], [0.688, 0.283, 16.99], [9.496, 8.738, 6.892], [3.752, 9.564, 6.237], [1.523, 3.654, 7.193], [2.542, 2.382, 14.148], [0.723, 1.419, 9.766], [4.42, 4.16, 10.756], [0.493, 5.216, 5.497], [2.252, 9.725, 12.072], [6.892, 3.44, 7.357], [10.164, 0.408, 12.917], [9.544, 8.254, 8.453], [1.056, 6.641, 6.122], [9.568, 8.894, 11.166], [0.695, 10.282, 9.684], [9.008, 2.89, 12.868], [3.296, 7.754, 8.101], [2.926, 1.389, 6.976], [8.011, 1.134, 7.237], [9.019, 8.78, 13.873], [4.526, 2.865, 11.714], [10.473, 7.84, 5.94], [5.292, 7.533, 6.204], [9.605, 1.288, 7.208], [10.063, 10.273, 6.827], [5.169, 0.583, 9.93], [0.107, 3.94, 6.489], [7.954, 8.522, 6.35], [10.096, 2.412, 6.1], [6.204, 6.705, 12.419], [5.878, 2.191, 20.889], [5.848, 9.192, 20.701], [2.001, 4.022, 22.686], [8.721, 0.521, 24.068], [7.099, 2.063, 19.131], [4.72, 7.527, 22.493], [3.474, 0.523, 24.078], [6.135, 2.273, 22.968], [3.491, 5.705, 20.277], [1.854, 9.239, 18.998], [3.027, 2.315, 17.668], [9.972, 4.025, 22.482], [0.641, 2.232, 20.916], [9.971, 0.524, 22.486], [4.77, 2.277, 24.444], [3.275, 9.205, 20.57], [4.72, 0.527, 22.49], [0.888, 5.773, 22.968], [8.8, 2.552, 20.053], [5.739, 7.523, 18.501], [7.688, 2.513, 17.314], [9.969, 7.524, 22.483], [2.0, 7.525, 22.688], [4.795, 6.15, 13.1], [10.018, 2.276, 24.442], [7.578, 9.274, 24.492], [7.578, 5.769, 24.497], [6.975, 9.334, 18.713], [6.135, 9.273, 22.97], [8.654, 5.612, 20.776], [9.561, 5.475, 18.627], [2.328, 2.274, 24.503], [9.916, 7.285, 20.382], [9.944, 0.71, 20.368], [1.116, 3.897, 18.998], [2.329, 9.274, 24.502], [0.381, 9.289, 20.763], [3.473, 7.524, 24.08], [7.25, 0.523, 22.676], [4.72, 4.031, 22.492], [2.0, 0.524, 22.69], [1.747, 9.562, 16.989], [0.887, 2.273, 22.971], [1.428, 5.78, 16.804], [7.401, 5.898, 19.179], [6.368, 4.052, 19.158], [10.019, 9.27, 24.442], [8.724, 7.52, 24.069], [10.125, 4.049, 20.326], [7.577, 2.271, 24.491], [4.374, 0.56, 20.291], [4.529, 7.589, 20.378], [0.886, 9.273, 22.971], [1.982, 5.63, 18.916], [7.25, 4.023, 22.678], [2.863, 3.354, 15.458], [4.38, 6.372, 16.393], [1.308, 1.754, 16.889], [7.247, 7.521, 22.684], [3.473, 4.023, 24.079], [10.019, 5.771, 24.439], [8.723, 4.021, 24.067], [0.799, 5.762, 20.848], [9.954, 0.004, 16.002], [4.77, 5.774, 24.454], [7.466, 5.543, 17.168], [2.327, 5.774, 24.499], [4.789, 4.089, 20.39], [9.661, 7.505, 16.32], [5.949, 5.997, 20.787], [4.772, 9.276, 24.448], [6.133, 5.771, 22.975], [9.519, 4.458, 15.844], [8.222, 7.85, 19.415], [8.954, 9.026, 15.69], [10.022, 5.837, 16.855], [4.305, 0.029, 15.329], [3.0, 5.158, 16.003], [8.139, 0.206, 19.599], [3.317, 7.67, 18.474], [2.959, 5.908, 14.27], [7.547, 9.308, 16.831], [4.636, 9.06, 16.533], [3.822, 6.776, 13.783], [5.73, 0.511, 18.801], [2.908, 8.895, 11.605], [0.214, 0.137, 18.596], [6.067, 2.876, 12.233], [7.796, 3.988, 16.294], [2.926, 0.516, 18.872], [3.384, 4.4, 17.78], [0.829, 7.431, 18.947], [7.4, 3.749, 13.065], [6.882, 3.685, 14.769], [4.409, 1.362, 16.526], [3.741, 7.976, 13.932]]}, "structure_after_r2SCAN": {"cell_angstrom": [10.5, 10.5, 30.0], "elements": "Si Si O O Si O Si O Si Si O O O O O O Si O O Si O O Si O O O O O Si O O O O Si O O Si Si O O Si O Si Si O O Si Si O O O O O O Si O O O O O O O Si O O Si O Si Si O O Si O O O Hf Hf O Hf Hf O Hf Hf O O O O O O Hf O O O O O O O O O Hf Hf O O O Hf Hf O O O Hf O O O O Hf O Hf O O Hf Hf O Hf Hf Hf Hf O O O O O Hf O Hf O O O O O Hf O O O Hf O O Ti Ti Ti Ti O O O O O C O C O O Ti O O O Ti O O O", "tags": "101011110001111000100001101100000001100111100011101010011100011000010001112212221112122122111221222121121112122221211122121121211122221121211122111111111111111111111111", "positions_angstrom": [[10.541, 1.893, 12.714], [3.743, 7.962, 6.537], [3.656, 7.944, 11.156], [6.683, 7.696, 8.432], [9.256, 9.651, 12.507], [1.2, 7.768, 9.885], [6.338, 9.714, 12.553], [2.707, 5.611, 9.571], [7.82, 4.75, 7.59], [2.595, 2.684, 7.866], [5.491, 1.182, 6.703], [3.04, 0.571, 14.491], [7.529, 5.512, 12.713], [6.625, 8.138, 12.873], [5.751, 9.946, 11.024], [7.615, 5.301, 9.108], [2.109, 6.927, 8.846], [10.08, 1.79, 8.702], [6.182, 6.715, 10.83], [6.416, 6.373, 9.316], [4.412, 10.348, 8.665], [3.906, 3.559, 8.185], [4.159, 0.345, 7.129], [5.514, 10.284, 13.822], [7.814, 10.38, 12.465], [9.396, 4.462, 7.426], [4.516, 2.203, 19.515], [4.29, 1.495, 10.819], [6.806, 7.455, 6.82], [1.114, 6.364, 7.714], [6.284, 1.548, 9.2], [2.072, 2.208, 9.302], [2.573, 7.153, 5.684], [4.028, 4.717, 9.306], [5.128, 5.672, 8.653], [0.438, 1.989, 11.164], [10.478, 8.825, 9.724], [6.64, 1.864, 7.634], [7.368, 5.939, 6.564], [3.735, 2.777, 12.976], [5.317, 7.24, 17.015], [1.255, 2.356, 13.674], [1.433, -0.138, 16.704], [9.496, 8.738, 6.892], [3.752, 9.564, 6.237], [1.523, 3.654, 7.193], [2.795, 2.118, 14.118], [0.748, 1.383, 9.727], [4.434, 4.117, 10.745], [0.493, 5.216, 5.497], [2.335, 9.642, 12.026], [6.892, 3.44, 7.357], [10.261, 0.324, 12.957], [9.544, 8.254, 8.453], [1.056, 6.641, 6.122], [9.591, 8.938, 11.076], [0.762, 10.258, 9.585], [9.232, 2.845, 12.915], [3.296, 7.754, 8.101], [2.926, 1.389, 6.976], [8.011, 1.134, 7.237], [9.282, 8.529, 13.677], [4.661, 2.815, 11.668], [10.473, 7.84, 5.94], [5.292, 7.533, 6.204], [9.605, 1.288, 7.208], [10.063, 10.273, 6.827], [5.22, 0.528, 9.924], [0.107, 3.94, 6.489], [7.954, 8.522, 6.35], [10.096, 2.412, 6.1], [6.404, 6.632, 12.4], [6.728, 1.794, 20.576], [6.76, 8.678, 20.452], [2.868, 3.58, 22.378], [9.588, 0.079, 23.759], [7.914, 1.619, 18.81], [5.586, 7.084, 22.184], [4.341, 0.081, 23.769], [7.002, 1.83, 22.659], [4.327, 5.317, 20.081], [2.743, 8.816, 18.686], [3.442, 2.091, 17.649], [10.838, 3.583, 22.173], [1.463, 1.771, 20.606], [10.837, 0.082, 22.177], [5.637, 1.834, 24.135], [4.177, 8.786, 20.21], [5.587, 0.085, 22.181], [1.754, 5.331, 22.659], [9.679, 2.112, 19.612], [6.548, 7.056, 18.213], [8.386, 2.037, 16.95], [10.836, 7.082, 22.174], [2.867, 7.083, 22.379], [5.026, 6.044, 13.084], [10.885, 1.834, 24.133], [8.445, 8.832, 24.183], [8.444, 5.327, 24.188], [7.764, 8.892, 18.511], [7.002, 8.831, 22.661], [9.504, 5.167, 20.518], [10.442, 5.008, 18.396], [3.194, 1.831, 24.194], [10.752, 6.872, 20.09], [10.808, 0.233, 20.024], [2.028, 3.436, 18.749], [3.195, 8.832, 24.194], [1.276, 8.864, 20.499], [4.339, 7.081, 23.771], [8.116, 0.081, 22.368], [5.587, 3.588, 22.184], [2.867, 0.081, 22.381], [2.764, 9.388, 16.644], [1.754, 1.831, 22.663], [2.121, 5.35, 16.681], [8.284, 5.437, 18.921], [7.215, 3.624, 18.833], [10.886, 8.827, 24.134], [9.59, 7.077, 23.76], [10.958, 3.588, 20.03], [8.443, 1.828, 24.182], [5.135, 0.225, 20.016], [5.389, 7.14, 20.09], [1.753, 8.83, 22.662], [2.788, 5.28, 18.709], [8.117, 3.581, 22.369], [3.221, 3.035, 15.451], [5.16, 5.981, 16.054], [1.72, 1.417, 16.896], [8.113, 7.079, 22.375], [4.339, 3.581, 23.77], [10.886, 5.328, 24.13], [9.59, 3.578, 23.758], [1.634, 5.331, 20.55], [10.807, -0.563, 15.658], [5.636, 5.332, 24.145], [8.462, 5.104, 16.896], [3.194, 5.332, 24.19], [5.636, 3.707, 20.074], [10.407, 6.982, 15.908], [6.822, 5.545, 20.493], [5.638, 8.834, 24.14], [7.0, 5.329, 22.666], [10.242, 3.944, 15.508], [9.056, 7.394, 19.133], [9.655, 8.562, 15.444], [10.674, 5.333, 16.546], [4.443, -0.344, 15.369], [3.668, 4.796, 15.842], [8.948, -0.219, 19.354], [4.11, 7.169, 18.188], [3.236, 5.681, 14.244], [8.345, 8.876, 16.644], [5.38, 8.7, 16.407], [4.039, 6.611, 13.773], [6.494, 0.074, 18.559], [2.992, 8.789, 11.598], [0.938, -0.593, 18.248], [6.234, 2.86, 12.109], [8.505, 3.533, 15.96], [3.459, 0.236, 18.849], [4.215, 4.1, 17.629], [1.651, 7.059, 18.684], [7.601, 3.68, 12.95], [7.216, 3.55, 14.692], [4.736, 1.0, 16.484], [3.892, 7.802, 13.963]]}, "run_times": ["melt and quench of 2 cells with the learned potential PET-MAD, 64 runs (168 atoms): 2,254 to 6,858 s each on 4 vCPUs (AMD EPYC, Intel Xeon).", "r²SCAN relaxation, 124 runs (168 atoms): 97 to 1,110 s each on 16 vCPUs (AMD EPYC, Intel Xeon).", "HSE06 single point, 4 runs (168 atoms): 434 to 783 s each on 16 vCPUs (AMD EPYC, Intel Xeon)."]}